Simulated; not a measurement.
{"formula": "LiZrSe2", "space_group": "P-3m1", "property": "electric field gradients and quadrupole couplings", "method": {"name": "r²SCAN", "program": "dft", "known_error": "In our tests on 74 crystals, 83 quadrupole couplings of various elements lay typically 10% from the measured ones, and within 25% four times in five, though small ones can be far off."}, "notes": ["The gradients are for atoms at rest. Vzz is the tensor's principal value of largest size. A coupling is the size of eQVzz/h, for the isotope's tabulated quadrupole moment Q (Stone, IAEA, INDC(NDS)-0833, 2021).", "The remaining notes are on the crystal's structure and ground state.", "A real form can lie above another if it is made at high pressure or temperature. DFT can also misrank two forms, as r²SCAN puts rutile above anatase, and hcp Co above bcc."], "caution": "Some of these results are doubtful; see the notes after them.", "structure": {"cell": {"a": 3.744, "c": 6.665}, "sites": [["Li", "1a", 0, 0, 0], ["Zr", "1b", 0, 0, 0.5], ["Se", "2d", "1/3", "2/3", 0.2495]], "relaxed_in": "r²SCAN", "starting_structure": "a calculated one from the Materials Project"}, "values": {"sites": {"Li": {"Vzz_1e21_V_per_m2": -0.04}, "Zr": {"Vzz_1e21_V_per_m2": -3.9, "asymmetry": 0.0, "isotope": "91Zr", "quadrupole_coupling_size_MHz": 16.6, "highest_NQR_line_MHz": 4.97}, "Se": {"Vzz_1e21_V_per_m2": 1.14, "asymmetry": 0.0}}}, "ground_state": {"method": "r²SCAN", "program": "dft", "energy_above_hull_meV_per_atom": 15, "magnetic_order": "none"}, "notes_on_the_results": {"notes": ["At Zr and Se, a coarser mesh of k-points may change the gradient by up to a quarter, or by 0.04 × 10²¹ V/m² where it is small.", "At Li the asymmetry comes out as 0.00, with Vzz along c, and 7Li's coupling and highest NQR line as 0.037 and 0.018 MHz. Only Vzz is given as a value, and it shows only that the gradient is near zero, since in a metal so small a one may be mostly the k-mesh's noise.", "The remaining notes are on the crystal's structure and ground state.", "The crystal lies 15 meV per atom above another structure of this formula, one from Alexandria in space group P6_3/mmc."]}, "run_times": {"this_property": ["r²SCAN single point with electric field gradients, 2 runs (4 atoms): 9 s (6,292 k-points) and 14 s (14,739 k-points) on 16 vCPUs (AMD EPYC)."]}}